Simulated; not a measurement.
{"formula": "La2BiO5", "space_group": "C2", "property": "dielectric response", "method": {"name": "r²SCAN perturbation theory, at 0 K", "program": "dft", "known_error": "In our tests of r²SCAN on salts of Pb or Bi, without spin–orbit coupling, the static permittivity was typically 17% from the measured one and up to 68% (12 crystals), and no electronic permittivity under 10 was compared with a measurement."}, "notes": ["r²SCAN can greatly overstate the polar distortion of a salt of Pb or Bi, and the frequencies and the static permittivity may then be well off.", "The indices and the reflectance, at normal incidence, hold well below the gap and above the vibrations, and the polarisability is by Clausius and Mossotti's relation. A single permittivity is a mean over directions, and the single index and the reflectance follow from the mean electronic permittivity. The principal indices are listed lowest first, and the birefringence is their spread.", "Tensors have x along a and y in the plane of a and b, and a Born tensor is that of the atom at its site's listed position, with a row for each direction of the field. An element's sites are numbered in the structure's order.", "The listed frequencies are harmonic, at Γ and transverse, with each degenerate set given once. Stability away from Γ wasn't calculated.", "The static permittivity is for a cell that keeps its shape, so it leaves out any part from a piezoelectric strain.", "The remaining notes are on the crystal's structure and ground state.", "The gap in r²SCAN is typically 20 to 30% too narrow, by our tests."], "caution": "Some of these results are doubtful; see the notes after them.", "values": {"static_permittivity": 20.8, "electronic_permittivity": 4.77, "ionic_permittivity": 16.0, "refractive_index": 2.18, "principal_refractive_indices": [2.152, 2.187, 2.21], "birefringence": 0.057, "reflectance_below_the_gap": 0.138, "electronic_polarisability_Å3_per_formula_unit": 18.0, "static_permittivity_tensor": [[24.5, 0, 4.0], [0, 13.4, 0], [4.0, 0, 24.5]], "electronic_permittivity_tensor": [[4.81, 0, 0.04], [0, 4.63, 0], [0.04, 0, 4.86]], "born_charges_e": [{"site": "La1", "mean": 4.36, "tensor": [[5.39, 0, -0.06], [0, 2.62, 0], [0.03, 0, 5.07]]}, {"site": "La2", "mean": 4.34, "tensor": [[3.93, 0, 0.31], [0, 4.11, 0], [-0.02, 0, 4.98]]}, {"site": "La3", "mean": 4.11, "tensor": [[3.14, 0, -0.23], [0, 4.49, 0], [-0.19, 0, 4.7]]}, {"site": "La4", "mean": 4.14, "tensor": [[4.8, 0, -0.03], [0, 4.52, 0], [-0.08, 0, 3.1]]}, {"site": "Bi1", "mean": 4.71, "tensor": [[4.67, 0, 0.37], [0, 4.42, 0], [0.33, 0, 5.04]]}, {"site": "Bi2", "mean": 3.48, "tensor": [[4.55, 0, -0.16], [0, 2.13, 0], [-0.1, 0, 3.75]]}, {"site": "O1", "mean": -2.3, "tensor": [[-1.95, 0.02, -0.29], [0.13, -2.65, 0.69], [-0.18, 0.49, -2.28]]}, {"site": "O2", "mean": -2.65, "tensor": [[-2.84, 0.43, 0.16], [0.13, -2.36, -0.16], [0.17, -0.44, -2.76]]}, {"site": "O3", "mean": -2.53, "tensor": [[-2.7, -0.06, -0.13], [-0.23, -2.25, -0.27], [-0.1, -0.03, -2.65]]}, {"site": "O4", "mean": -2.61, "tensor": [[-2.87, -0.03, -0.84], [0.26, -2.01, 0.21], [-0.85, -0.1, -2.94]]}, {"site": "O5", "mean": -2.48, "tensor": [[-2.88, 0.01, 1.0], [-0.02, -1.87, 0], [0.98, -0.09, -2.68]]}], "infrared_active_frequencies_cm-1": [56, 75, 94, 100, 102, 105, 109, 117, 121, 124, 127, 137, 143, 167, 180, 184, 189, 202, 216, 223, 234, 234, 239, 260, 265, 270, 282, 292, 305, 326, 344, 353, 360, 372, 374, 417, 430, 457, 481, 505, 508, 521, 530, 573, 588], "permittivity_that_each_adds": [0.03, 0.27, 2.22, 0.08, 0.01, 0.3, 0.0, 0.02, 0.0, 0.14, 0.46, 1.14, 2.44, 0.76, 0.06, 0.08, 0.0, 0.06, 0.48, 0.0, 0.0, 0.19, 1.76, 0.72, 0.24, 0.11, 0.14, 0.77, 0.03, 0.41, 1.21, 0.74, 0.15, 0.01, 0.53, 0.08, 0.0, 0.09, 0.09, 0.01, 0.17, 0.0, 0.0, 0.0, 0.0], "other_optical_frequencies_cm-1": [], "highest_polar_longitudinal_frequency_cm-1": 591}, "structure": {"cell": {"a": 5.684, "b": 17.008, "c": 5.613, "beta": 93.78}, "sites": [["La", "2a", 0, 0, 0], ["La", "2a", 0, 0.3247, 0], ["La", "2a", 0, 0.6618, 0], ["La", "2b", 0, 0.1633, 0.5], ["Bi", "2b", 0, 0.5115, 0.5], ["Bi", "2b", 0, 0.8074, 0.5], ["O", "4c", 0.1603, 0.4259, 0.7337], ["O", "4c", 0.2351, 0.7451, 0.2616], ["O", "4c", 0.2383, 0.585, 0.7373], ["O", "4c", 0.2495, 0.2531, 0.2447], ["O", "4c", 0.248, 0.5518, 0.2616]], "relaxed_in": "r²SCAN", "starting_structure": "a calculated one from the Alexandria database"}, "ground_state": {"method": "r²SCAN", "program": "dft", "energy_above_hull_meV_per_atom": 109, "magnetic_order": "none"}, "notes_on_the_results": {"notes": ["The k-mesh may be coarse for the vibrations. It wasn't refined further, since a small error in their forces would change the static permittivity by under 4%.", "Of the 16.0 that the ions add to the mean permittivity, 2.44 comes from the vibration at 143 cm⁻¹ (kinetic energy 48% La and 45% O), 2.22 from that at 94 cm⁻¹ (62% La, 23% O and 15% Bi) and 1.76 from that at 239 cm⁻¹ (77% O and 13% La). The lowest vibration that adds 0.1 or more is at 75 cm⁻¹ (62% Bi and 29% La), and adds 0.27. The polar vibrations' mean frequency, weighted by what each adds and taken over inverse squares, is 153 cm⁻¹.", "The lowest optical vibration's kinetic energy is 52% Bi, 35% La and 13% O, and the highest one's 99% O.", "With so narrow a gap the electronic permittivity can be far off."]}, "run_times": {"this_property": ["r²SCAN DFPT Γ-point phonons, permittivity and Born charges with their ground state (16 atoms, 60 k-points, further k-points of its own for the field's response): 1.9 min on 16 vCPUs (Intel Xeon)."]}}